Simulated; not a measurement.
{"formula": "MgMnO2", "space_group": "R-3m", "property": "effective masses", "method": {"name": "r²SCAN+U without spin–orbit coupling or phonons, as the bare bands' conductivity masses, averaged over each edge's carriers at 300 K", "program": "The DFT code and BoltzTraP2 26.3.1", "known_error": "We have no test on magnets, whose masses depend strongly on the functional and the U."}, "notes": ["A carrier's mass is the harmonic mean over directions.", "The distance to the next band is the least at one k-point, among the states within 0.1 eV of the edge.", "The masses are averaged over magnetic domains.", "The moments are held in their order, which a real crystal may have lost at 300 K. Another order, even of nearly the same energy, can halve or double a heavy mass.", "The magnetic cell is 4 times as large as the crystal's primitive cell. That folds the bands, so the next band can be the same one, brought from another wavevector.", "These masses can depend strongly on the U, and with the same U two codes differed by a quarter in one of our tests. Real carriers in such a crystal may hop as small polarons, which are left out.", "The remaining notes are on the crystal's structure and ground state.", "In our tests on oxides of divalent Mn or Ni, the gap in r²SCAN with a U was mostly too narrow, by up to 1.8 eV.", "r²SCAN+U can choose the wrong magnetic order, or give one to a crystal that really has none."], "caution": "The crystal's structure or ground state is in some doubt; see the notes after the results.", "values": {"electron_mass_mₑ": 0.35, "electron_masses_by_direction_mₑ": {"in the ab plane": 0.36, "along c": 0.34}, "electron_density_of_states_mass_mₑ": 0.34, "effective_density_of_conduction_states_at_300_K_per_cm3": 5.1e+18, "distance_to_the_next_conduction_band_of_its_spin_eV": 1.37, "hole_mass_mₑ": 2.4, "hole_masses_by_direction_mₑ": {"in the ab plane": 2.8, "along c": 1.8}, "hole_density_of_states_mass_mₑ": 4.3, "effective_density_of_valence_states_at_300_K_per_cm3": 2.2e+20, "distance_to_the_next_valence_band_of_its_spin_eV": 0.0}, "structure": {"cell": {"a": 3.049, "c": 15.12}, "sites": [["Mg", "3a", 0, 0, 0], ["Mn", "3b", 0, 0, 0.5], ["O", "6c", 0, 0, 0.2553]], "relaxed_in": "r²SCAN+U (U = 1.7 eV on Mn)", "starting_structure": "a calculated one from the Alexandria database"}, "ground_state": {"method": "r²SCAN+U", "program": "dft", "energy_above_hull_meV_per_atom": 18, "magnetic_order": "antiferromagnetic"}, "notes_on_the_results": {"notes": ["The remaining notes are on the crystal's structure and ground state.", "A non-collinear magnetic order, of which none was calculated, is likely to be lower.", "In its magnetic order, a distortion shifts atoms by up to 0.03 Å, which is averaged out in the structure that is given."]}, "run_times": {"this_property": ["r²SCAN+U single point with band energies, 5 runs (16 atoms, 216 k-points, spin-polarised): from 20 s to 30 s (both of those: bands at 320 k-points) on 16 vCPUs (AMD EPYC), summing to 2.1 min.", "BoltzTraP2, band interpolation and Boltzmann transport (16 atoms, 10 bands, 606 irreducible k-points): 14 s on 4 vCPUs (AMD EPYC).", "Together these used 35 vCPU-minutes."]}}